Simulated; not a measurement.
{"formula": "Cs2RuI2F4", "space_group": "C2/m", "property": "band gap", "method": {"name": "HSE06, without phonons or spin–orbit coupling", "program": "dft", "known_error": "In our one test on a magnet of a 4d or 5d metal HSE06's gap was about 2 eV wider than the measured one, and in 44 magnetic insulators of 3d metals it missed by 0.7 eV on average."}, "notes": ["The least direct gap is taken within one spin.", "Spin–orbit coupling, which is left out, may change this gap.", "Coordinates of k are in the reciprocal axes of the conventional cell.", "The remaining notes are on the crystal's structure and ground state.", "The magnetic orders were compared without spin–orbit coupling, which is strong on Ru, and can change which is lowest.", "r²SCAN+rVV10 can choose the wrong magnetic order, or give one to a crystal that really has none."], "caution": "The crystal's structure or ground state is in some doubt; see the notes after the results.", "structure": {"cell": {"a": 11.62, "b": 7.25, "c": 7.734, "beta": 130.35}, "sites": [["Cs", "4i", 0.2602, 0, 0.8301], ["Ru", "2a", 0, 0, 0], ["I", "4i", 0.2965, 0, 0.3712], ["F", "8j", 0.0395, 0.1845, 0.8639]], "relaxed_in": "r²SCAN+rVV10", "starting_structure": "a calculated one from the Alexandria database"}, "values": {"band_gap_eV": 1.63, "gap_type": "indirect", "valence_top_at": "zone-boundary point k = (1, 0, 0)", "conduction_bottom_at": "Γ", "least_direct_gap_eV": 1.73, "least_direct_gap_at": "zone-boundary point k = (1, 0, 0)", "band_gap_with_spin_orbit_eV": null}, "ground_state": {"method": "r²SCAN+rVV10", "program": "dft", "energy_above_hull_meV_per_atom": 56, "band_gap_eV": 0.37, "band_gap_with_spin_orbit_eV": 0.35, "magnetic_order": "ferromagnetic", "kind_of_order_is_decided_in_this_method": false}, "notes_on_the_results": {"notes": ["Both edges belong to the minority spin.", "HSE06 with spin–orbit coupling isn't set up here for magnets. The change that the coupling makes in r²SCAN+rVV10 would leave a gap of 1.61 eV, but what it does to this partly filled shell there needn't hold in HSE06.", "The remaining notes are on the crystal's structure and ground state.", "The crystal's relaxation began in space group I4/mmm with 9 atoms in the primitive cell, and didn't keep that symmetry.", "The magnetic order is undecided, since an order that lay near or below parallel spins in rougher runs has no final run on this structure."]}, "run_times": {"this_property": ["HSE06 single point with band energies (9 atoms, 3×3×3 k-mesh, bands at 7 k-points, spin-polarised): 15 s on 16 vCPUs (AMD EPYC)."]}}